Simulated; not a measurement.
{"property": "adsorption energy", "adsorbate": "SiH3", "adsorbate_name": "silyl radical", "adsorbate_formula": "H3Si", "surface": "bare Cu(111)", "series": ["Adsorption of SiH3 on the close-packed faces of bare metals, changing the metal", "Adsorption of SiH3 on the metals, nitrides and oxides that meet in selective deposition, changing the surface"], "definition": "The energy of the slab with one adsorbate, less those of the relaxed clean slab and the free adsorbate, so that a negative one means binding. It has no zero-point, thermal or spin–orbit term.", "method": "Plane-wave PAW DFT, with a dipole correction and Gaussian smearing of 0.2 eV, extrapolated to none. r²SCAN+rVV10 relaxed the slabs at a cutoff of 570 eV with a shifted 2×2 mesh, and their energies are single points with a shifted 4×4 mesh. rev-vdW-DF2, vdW-DF2 and RPBE each relaxed the lowest structure and its references again, with no search of its own (so a looser form may be lower in it) and with the slab scaled to its own lattice, at 510 eV (570 for vdW-DF2). The free adsorbate is in a box, at Γ with 0.01 eV of smearing. The DFT code's cutoffs are the middle of a smooth edge, and its single points have its search for lower electronic states. The slab's runs have no spin, and that with the adsorbate was tested for a magnetic state.", "slab": "The slab was cut from the bulk crystal, with 4 atomic layers. The lowest 2 are held at the bulk's places. Its cell has 64 Cu, and one adsorbate on one side, which is 1.14 per nm².", "search": "The learned potential PET-MAD with D3 and another learned potential proposed poses from 208 starts and 48 further moves. DFT took a few steps in 10 trials, and went on to relax 4. The search was for the whole molecule, and didn't look for its reactions, whose products may lie much lower. Starts were put in contact, so a barrier may lie between the gas and a structure here.", "known_errors": "Against 21 measured energies of atoms, CH₃, CO and NO on late transition metals, most at a higher coverage than ours, r²SCAN+rVV10 failed our check. It missed them by 0.55 eV on average (23% of their mean), always binding too strongly, and changes between like cases by 0.14 eV (38%). The other methods' errors in the energies were 20% in rev-vdW-DF2, 8% in vdW-DF2 and 8% in RPBE. For CO and NO alone r²SCAN+rVV10's error was 51%, and it put CO on another site on 4 of 5 metals where it is measured on top. None of those adsorbates had Si. Against the RPA on its own structures, on Cu, Ru, Mo and TiN, r²SCAN+rVV10 bound molecules more strongly by 0.42 eV on average (44%, in 38 cases), and atoms and radicals by 0.45 eV (12%, in 17). rev-vdW-DF2 did so by 21% and 13%. In 70 random cases, two searches that were at least as thorough as this one differed by over 0.05 eV in five (by up to 1.2 eV, or about 50%), and in a sixth only one of them found a minimum with the molecule whole. So a lower structure is missed in a few per cent or more. In 25 cases, 1.3 to 2 times the area moved the energy by 0.02 eV on average (1%), and 0.19 at most. On ten metallic faces two more held layers moved CO's and O's energies by 0.06 eV on average (2%), and by 0.13 at most.", "adsorption_energy_eV": {"r²SCAN+rVV10": -2.43, "rev-vdW-DF2": -2.22, "vdW-DF2": -1.58, "RPBE": -1.69}, "agreement": "The 4 functionals agree on the sign. They span 0.85 eV, or 35% of r²SCAN+rVV10's value.", "in_r²SCAN+rVV10": {"geometry": {"about": "A bond here is a distance within 0.4 Å of the sum of two covalent radii, or 0.3 Å with H.", "binding": "Its Si is bonded to 3 Cu of the surface; 1 of its H is bonded to 1 Cu of the surface.", "bonds_to_the_surface": {"adsorbate Si (which had bonds to 3 H) to surface Cu": {"ang": [2.4, 2.42, 2.44], "bond_index_ICOBI": [0.19, 0.29, 0.27]}, "adsorbate H (which had bonds to 1 Si) to surface Cu": {"ang": [1.77], "bond_index_ICOBI": [0.07]}}, "height_of_its_lowest_Si_over_the_outermost_Cu_ang": 1.97, "its_most_changed_bonds_free_and_adsorbed_ang": {"Si–H": [[1.482, 1.578], [1.482, 1.49], [1.482, 1.49]]}, "angles_free_and_adsorbed_deg": {"at its bonded Si": [[111.5, 111.5, 111.5], [102.5, 102.6, 106.4]]}, "largest_move_in_the_slab_but_for_H_ang": {"Cu": 0.13}, "shortest_distance_to_its_periodic_images_ang": 7.68}, "parts_of_the_energy_eV": {"straining_the_slab": 0.06, "straining_the_adsorbate": 0.17, "joining_the_two_in_those_shapes": -2.66}, "rVV10's_term_within_the_whole_eV": -0.23, "bader_charges_e": {"net_on_the_adsorbate's_atoms": -0.03, "at_its_closest_bonds_before_and_after": {"adsorbate Si (which had bonds to 3 H)": [2.07, 1.91], "adsorbate H (which had bonds to 1 Si)": [-0.69, -0.62], "surface Cu": [-0.03, 0.06]}}, "dipole_of_the_free_adsorbate_debye": 0.02, "work_function_clean_and_covered_eV": [4.93, 4.77], "d_band_centre_of_the_clean_site_from_the_fermi_level_eV": {"Cu": -2.6}, "moments_muB": {"free_adsorbate": 1.0, "clean_slab": 0.0, "slab_with_the_adsorbate": 0.0, "of_which_on_the_adsorbate_by_hirshfeld": 0.0}, "vibrations": {"about": "Harmonic and unscaled. The slab is fixed but for atoms bonded to the adsorbate (unless 6.5 or more times as heavy as their partner), so some modes are partly the slab's. The zero-point change is with all of it fixed. The adsorbed list has only modes with over 12% of their kinetic energy on the adsorbate. Modes against the surface are rough, and those under 100 cm⁻¹ aren't listed.", "free_per_cm": [2242, 2241, 2203, 932, 931, 718], "adsorbed_per_cm": [2167, 2163, 1689, 1027, 897, 784, 446, 311, 294, 264, 211, 192, 142, 125, 102], "change_of_zero_point_energy_on_adsorption_eV": 0.06}, "other_relaxed_structures": [{"binding": "Its Si is bonded to 3 Cu of the surface; 2 of its H are each bonded to 1 Cu of the surface.", "closest_bonds": ["adsorbate Si (which had bonds to 3 H) to surface Cu, 2.27 Å", "adsorbate Si (which had bonds to 3 H) to surface Cu, 2.38 Å"], "energy_from_the_same_zero_eV": -2.43}], "structure": {"about": "In Å, from the slab's nearest atom, with z along the outward normal.", "cell_ang": [[10.07, 0.0, 0.0], [-5.035, 8.721, 0.0], [0.0, 0.0, 23.0]], "adsorbate": ["Si -1.32 0.73 1.86", "H 0.06 -0.03 1.77", "H -0.98 1.92 2.69", "H -2.13 -0.17 2.73"], "nearest_atoms_of_the_slab": ["Cu 0.00 0.00 0.00", "Cu -2.58 0.05 -0.09", "Cu -1.33 2.21 -0.09", "Cu 2.50 0.02 -0.13", "Cu 1.23 -2.18 -0.13", "Cu 1.23 2.22 -0.13", "Cu -1.31 -2.18 -0.13", "Cu -3.84 2.21 -0.10", "Cu -0.05 4.39 -0.12", "Cu -3.82 -2.16 -0.12"]}}, "as_the_other_functionals_relaxed_it": {"rev-vdW-DF2": {"lattice_longer_by_percent": 1.3, "bond_from_its_Si_to_Cu_ang": 2.43}, "vdW-DF2": {"lattice_longer_by_percent": 5.4, "binding": "Its Si is bonded to 3 Cu of the surface, in a hollow with an atom of the next layer beneath it.", "bond_from_its_Si_to_Cu_ang": 2.63}, "RPBE": {"lattice_longer_by_percent": 3.2, "bond_from_its_Si_to_Cu_ang": 2.47}}, "orbital_levels_from_the_vacuum_eV": {"about": "An empty level within 1.2 eV of the vacuum is left out.", "r²SCAN+rVV10": {"free_adsorbate": {"highest_filled": -5.62, "lowest_empty": -2.9}}}, "runs_below": "They are those on the slab with its adsorbate, and any that ran out of memory. The references' had like inputs, and are left out with their warnings. The first steps were stopped after six on purpose, which the DFT code can call a failure.", "run_times": ["relaxations with a learned potential, and not DFT (68 atoms): 22 s on one shared H100.", "search for poses with the learned potential PET-MAD-S 1.6.0 and D3 (68 atoms): 465 s on 16 vCPUs (Intel Xeon).", "r²SCAN+rVV10 first steps from several poses in the DFT code, 3 runs (68 atoms): 322 to 556 s each on 8 vCPUs (AMD EPYC).", "r²SCAN+rVV10 forces at displaced structures, for vibrations, in the DFT code, 2 runs (68 atoms): 2,142 to 2,195 s each on 8 vCPUs (AMD EPYC).", "r²SCAN+rVV10 single point, 2 runs (68 atoms): 1,137 to 1,370 s each on 16 vCPUs (AMD EPYC).", "r²SCAN+rVV10 single point, 3 runs (68 atoms): 466 to 681 s each on 8 vCPUs (AMD EPYC).", "rev-vdW-DF2 relaxation (68 atoms): 93 s on 8 vCPUs (AMD EPYC).", "rev-vdW-DF2 single point (68 atoms): 131 s on 8 vCPUs (AMD EPYC).", "vdW-DF2 relaxation (68 atoms): 216 s on 8 vCPUs (AMD EPYC).", "vdW-DF2 single point (68 atoms): 101 s on 16 vCPUs (AMD EPYC).", "RPBE relaxation (68 atoms): 76 s on 8 vCPUs (AMD EPYC).", "RPBE single point (68 atoms): 61 s on 16 vCPUs (AMD EPYC)."]}